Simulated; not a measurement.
{"formula": "Y4W2Zn3C3", "space_group": "C2/c", "property": "Bader charges", "method": {"name": "r²SCAN, with Bader's analysis of the density", "program": "our DFT code", "known_error": "In our tests on over 100 crystals, our DFT code's and VASP's mean charges of an element differed by 0.01 e in the median, and by about 0.3 e at most, in perchlorates, where our DFT code's match a calculation with all the electrons."}, "notes": ["Sites are numbered by element in the order of the structure's list, and are given only where an element's atoms differ by 0.05 e or more.", "A Bader charge is not an oxidation state: in a salt it's usually smaller, and in an alloy it also counts how the atoms share the space.", "Our own script averages the atoms' charges, and gives any maximum of the density on a bond between two like atoms of a non-metal or metalloid to those atoms.", "Electrons between the atoms, as in an electride, count as an atom's unless the density has a maximum there.", "The values leave out spin–orbit coupling."], "values": {"mean_charges_e": {"Y": 1.66, "W": 0.83, "Zn": -0.89, "C": -1.87}, "charges_of_unlike_sites_e": {"Zn1": -0.93, "Zn2": -0.87}, "mean_basin_volumes_Å3": {"Y": 15.3, "W": 17.4, "Zn": 22.8, "C": 14.4}}, "structure": {"cell": {"a": 10.21, "b": 5.945, "c": 14.229, "beta": 105.64}, "sites": [["Y", "8f", 0.1229, 0.0662, 0.1069], ["Y", "8f", 0.202, 0.0936, 0.393], ["W", "8f", 0.0674, 0.4077, 0.9331], ["Zn", "4e", 0, 0.8199, 0.25], ["Zn", "8f", 0.1181, 0.4641, 0.2453], ["C", "4c", 0.25, 0.25, 0], ["C", "8f", 0.0724, 0.2803, 0.4996]], "relaxed_in": "r²SCAN", "starting_structure": "a calculated one from the Open Quantum Materials Database"}, "ground_state": {"method": "r²SCAN", "program": "our DFT code", "energy_above_hull_meV_per_atom": 51, "magnetic_order": "none"}, "run_times": {"this_property": ["Our DFT code, r²SCAN single point with Bader charges (24 atoms, 243 k-points): 49 s on 16 vCPUs (Intel Xeon)."]}}